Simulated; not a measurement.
{"formula": "Ga2S3", "space_group": "Cc", "property": "the optical frequencies, with the atoms that move in each", "method": {"name": "lattice dynamics at Γ, starting from the crystal as relaxed in r²SCANh", "program": "our DFT code", "run_in": "r²SCANh", "as_run": ["Our DFT code calculated the vibrations at Γ by perturbation theory in r²SCANh, for the relaxed crystal. The force constants come from a coarser k-mesh than usual, and are corrected by the change that r²SCAN shows between the two."], "in_general": "The harmonic frequencies at the zone centre of the primitive cell are calculated in the ground state's own method and magnetic order, for a metal or an insulator. They leave out the longitudinal shift, anharmonicity and the rest of the zone, so they can't show that a crystal is stable. Against 15 or more crystals' measurements, r²SCAN's and HSE06's highest frequency was typically 2 or 3% off, more if soft. Our DFT code gives the force constants, or VASP the forces on displaced atoms, from which our own scripts take them. The scripts impose the crystal's symmetry and the acoustic sum rule, and find the modes."}, "notes": ["Our DFT code calculated the vibrations at Γ by perturbation theory in r²SCANh, for the relaxed crystal. The force constants come from a coarser k-mesh than usual, and are corrected by the change that r²SCAN shows between the two."], "structure": {"cell": {"a": 11.245, "b": 6.453, "c": 7.053, "beta": 121.11}, "sites": [["Ga", "4a", 0, 0.0663, 0], ["Ga", "4a", 0.1588, 0.4023, 0.49], ["S", "4a", 0.0309, 0.4123, 0.1078], ["S", "4a", 0.2016, 0.0895, 0.6333], ["S", "4a", 0.3632, 0.4144, 0.1172]], "relaxed_in": "r²SCANh", "starting_structure": "a measured one from the Crystallography Open Database"}, "values": {"lowest_optical_vibration_at_Γ_in_cm⁻¹": 75, "highest_vibration_at_Γ_without_the_longitudinal_shift_in_cm⁻¹": 413}, "notes_on_the_results": {"notes": ["Optical vibrations at Γ in cm⁻¹, each with the element that has the largest share of its kinetic energy: 75 (57% Ga), 83 (64% Ga), 90 (69% S), 101 (72% Ga), 117 (77% Ga), 117 (63% S), 144 (54% Ga), 148 (68% Ga), 149 (51% Ga), 160 (62% Ga), 174 (53% S), 228 (86% S), 267 (60% Ga), 278 (51% S), 286 (53% S), 309 (72% S), 325 (80% S), 332 (81% S), 332 (83% S), 335 (80% S), 353 (97% S), 355 (88% S), 356 (94% S), 389 (65% S), 389 (69% S), 413 (79% S), 413 (80% S). In a polar crystal these are the transverse frequencies.", "Each element's frequency in cm⁻¹, if one of its atoms moved in every primitive cell, all in step, with the other atoms held, as a root mean square over sites and directions: Ga 211 and S 287. The root mean square of all the frequencies at Γ, with the three acoustic ones as zero, is 259 cm⁻¹."]}, "run_times": {"this_calculation": ["Our DFT code, r²SCANh DFPT Γ-point phonons with their ground state (10 atoms, 16 k-points): 11 min on 16 vCPUs (AMD EPYC).", "Our DFT code, r²SCAN DFPT Γ-point phonons with their ground state, 2 runs (10 atoms): 10 s (16 k-points) and 19 s (72 k-points) on 16 vCPUs (AMD EPYC).", "Together these used 3.1 vCPU-hours."]}}